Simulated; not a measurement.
{"formula": "K4Nb6O17", "space_group": "Pnma", "property": "the gap and the moments in a hybrid functional", "method": {"name": "a hybrid functional, starting from the crystal as relaxed in r²SCAN", "program": "dft", "settings": {"hybrid": "r2SCANh"}, "run_in": "r²SCANh", "as_run": ["The DFT code calculated the crystal as relaxed in r²SCAN, with no atom moved, in r²SCANh, which has 10% exact exchange at every range, with the rest of exchange and correlation from r²SCAN."], "in_general": "Bands and any moments are made self-consistent in the hybrid from the ground state's magnetic order, with atoms held and without spin–orbit coupling. The less a crystal screens, the more exact exchange it needs. In our tests against 125 nonmagnetic solids' measured gaps, HSE06 was mostly nearer where PBE0 gave under 5 eV, which averaged 0.5 too wide. PBE0 was nearer above. Beyond 6.5 eV both fell short. The DFT code gives the levels and the moments, and our own scripts find the band edges among them."}, "notes": ["The DFT code calculated the crystal as relaxed in r²SCAN, with no atom moved, in r²SCANh, which has 10% exact exchange at every range, with the rest of exchange and correlation from r²SCAN."], "structure": {"cell": {"a": 33.088, "b": 7.829, "c": 6.496}, "sites": [["K", "4c", 0.0192, 0.25, 0.2214], ["K", "4c", 0.084, 0.25, 0.6629], ["K", "4c", 0.2174, 0.25, 0.3479], ["K", "4c", 0.281, 0.25, 0.8466], ["Nb", "4c", 0.4051, 0.25, 0.3574], ["Nb", "4c", 0.4514, 0.25, 0.8143], ["Nb", "8d", 0.1259, 0.0069, 0.2341], ["Nb", "8d", 0.1748, 0.0025, 0.7907], ["O", "4c", 0.0036, 0.25, 0.6286], ["O", "4c", 0.1199, 0.25, 0.211], ["O", "4c", 0.1694, 0.25, 0.7727], ["O", "4c", 0.3424, 0.25, 0.2813], ["O", "4c", 0.3805, 0.25, 0.6946], ["O", "4c", 0.4296, 0.25, 0.1056], ["O", "4c", 0.4545, 0.25, 0.5107], ["O", "8d", 0.068, 0.5118, 0.3057], ["O", "8d", 0.1087, 0.5125, 0.9091], ["O", "8d", 0.1488, 0.0033, 0.4937], ["O", "8d", 0.1793, 0.5018, 0.0889], ["O", "8d", 0.2255, 0.5238, 0.707]], "relaxed_in": "r²SCAN", "starting_structure": "a measured one from the Crystallography Open Database"}, "values": {"band_gap_by_r²SCANh_in_eV": 4.13}, "notes_on_the_results": {"notes": ["Band gap (r²SCANh): 4.13 eV, direct, at Γ. The valence bands are as high at a point near k = (0, 0, 0.22), to within 0.01 eV. r²SCAN's own gap is 3.31 eV, and direct. Here k is in the reciprocal axes of the conventional cell."]}, "run_times": {"this_calculation": ["r²SCANh single point with band energies (108 atoms, 9 k-points, bands at 1 k-point): 5.5 min on 32 vCPUs (Intel Xeon)."]}}